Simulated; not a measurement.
{"formula": "Nb6AuIn", "space_group": "Pm-3", "property": "plasma frequency and Fermi velocity", "method": {"name": "r²SCAN", "program": "The DFT code and BoltzTraP2 26.3.1", "known_error": "In our tests on 28 metals, its plasma frequencies missed the measured ones by 13% in the median and were mostly too high, most of all in the magnets Fe and FeSn, at 1.7 and 2.6 times the measured."}, "notes": ["BoltzTraP2 interpolated the bands from 589 irreducible k-points. The sums over the Fermi surface are at 300 K, without spin–orbit coupling. The plasma frequency is Drude's, unscreened. All electrons are taken to have one mean free path λ, which isn't calculated. Correlations that make electrons heavier are left out."], "structure": {"cell": {"a": 5.259}, "sites": [["Nb", "6f", 0.2437, 0, 0.5], ["Au", "1a", 0, 0, 0], ["In", "1b", 0.5, 0.5, 0.5]], "relaxed_in": "r²SCAN", "starting_structure": "a calculated one, made by putting other elements into a structure from the Materials Project or the Crystallography Open Database and relaxing it with the learned potential PET-OMat"}, "values": {"plasma_frequency_eV": 3.53, "rms_fermi_velocity_1e5_m_per_s": 2.44, "resistivity_times_mean_free_path_1e-16_ohm_m2": 10.8}, "ground_state": {"method": "r²SCAN", "program": "dft", "energy_above_hull_meV_per_atom": 34, "magnetic_order": "none"}, "notes_on_the_results": {"notes": ["On their own k-mesh, these sums have 1.46 states per eV and atom at the Fermi level."]}, "run_times": {"this_property": ["r²SCAN single point with band energies, 2 runs (8 atoms, 432 k-points): 10 s (bands at 38 k-points) and 16 s (bands at 90 k-points) on 4 vCPUs (AMD EPYC).", "r²SCAN single point with band energies, 5 runs (8 atoms, 432 k-points): from 7 s (bands at 226 k-points) to 15 s (bands at 320 k-points) on 16 vCPUs (AMD EPYC), summing to 59 s.", "BoltzTraP2, band interpolation and Boltzmann transport, 4 runs (8 atoms, 6 bands): from 4 s (38 irreducible k-points) to 9 s (589 irreducible k-points) on 4 vCPUs (AMD EPYC), summing to 22 s.", "Together these used 19 vCPU-minutes."]}}